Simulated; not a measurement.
{"formula": "Ga3AlAs4", "space_group": "P-43m", "property": "a dopant's or impurity's charge states, levels and formation energy", "of": {"defect": "Nb on Al's site"}, "series": ["Guests on Al's site in Ga3AlAs4 (P-43m)", "Nb on Al's site in different crystals"], "results": {"r²SCAN": {"method": {"name": "r²SCAN supercell at one k-point, searched from several starting structures in PBEsol, corrected for its size, and set against HSE06's band edges, with the energies of the states that are stable or nearly so from a larger supercell of 96 atoms at four k-points", "program": "VASP 6.6.1 for the supercells and the alignment of the band edges, and our DFT code for the host's permittivities, gap in HSE06 and competing phases, with our own scripts for the search, the relaxations and the size correction", "known_error": "As it's run here, against 33 measured levels of 4d and 5d metals on a site (21 in Si or Ge), this method was 0.18 eV off on average, or 14% of the gap (35% at worst), and mostly too high, where guessing mid-gap is 26% off. Any that it didn't find in the gap (5) count as at its edge. That passed our mark. The tests of the method as it's run here weren't blind: the calculation, and our rules for which values count, were refined after results on those cases had been seen, though nothing was fitted to them. Formation energies were checked only for 8 interstitial 3d metals in Si, and were 0.43 eV (16%) from measured ones on average, and mostly too low.", "formation_energies": "They are VASP's, all shifted by under 0.01 eV, which is our DFT code's difference from it on single points at a charge of 0, each with its own elements. That is because VASP's PAW files here are lighter."}, "values": {"host_band_gap_in_HSE06_eV": 1.67, "stable_charges": [2, 1, 0], "transition_levels": [{"charges": "+2/+1", "above_valence_band_eV": 0.07, "below_conduction_band_eV": 1.6}, {"charges": "+1/0", "above_valence_band_eV": 0.42, "below_conduction_band_eV": 1.25}], "formation_energy_with_fermi_level_at_valence_band_top_eV": {"+2": 1.85, "+1": 1.93, "0": 2.35, "-1": 4.25, "-2": 6.54}, "formation_energy_with_fermi_level_in_mid_gap_eV": 2.35, "growth_for_these_energies": {"favours_the_defect": "most", "chemical_potentials_from_elements_at_0_K_eV": {"Nb": -1.35, "Al": -1.01}, "in_equilibrium_with": ["solid AlAs from the Materials Project", "solid NbAs from the Materials Project"]}, "unpaired_electrons": {"+2": 0, "+1": 1, "0": 2}, "capture_of_a_carrier": {"check_of_the_relaxation_energy": {"method": "r²SCAN in VASP, on its own structures, corrected for each cell's size", "in_the_first_supercell_at_one_k_point_eV": 0.1, "in_96_atoms_with_four_k_points_eV": 0.1}, "charge_before": 1, "captures": "electron", "zero_phonon_line_eV": 1.25, "relaxation_energy_eV": 0.1, "mean_phonon_energy_meV": null, "huang_rhys_factor": null, "classical_barrier_to_nonradiative_capture_eV": null, "emission_peak_if_radiative_eV": 1.15, "emission_width_at_300_K_eV": 0.17}}, "bader_charges": {"method": "Bader's partition of r²SCAN's density in our DFT code, on VASP's structures and spins, in units of e. They are usually much smaller than formal charges.", "by_the_cell's_charge": {"+2": {"guest": 1.48, "atom_that_it_replaces": 2.1, "nearest_neighbours": [{"element": "As", "count": 4, "mean_charge": -0.84, "in_the_perfect_crystal": -1.1}]}, "+1": {"guest": 1.38, "atom_that_it_replaces": 2.1, "nearest_neighbours": [{"element": "As", "count": 4, "mean_charge": -0.86, "in_the_perfect_crystal": -1.1}]}, "0": {"guest": 1.23, "atom_that_it_replaces": 2.1, "nearest_neighbours": [{"element": "As", "count": 4, "mean_charge": -0.88, "in_the_perfect_crystal": -1.1}]}}}, "second_code": {"method": "Our DFT code repeated the stable states in r²SCAN as single points on VASP's structures and spins, with its own PAW files and its own energies of the elements. It then searched each for a lower electronic state, with the spin free and the atoms held. The structures, the band edges, any change in a larger supercell and any hydrogen-like estimate are taken from the first calculation, so those aren't checked.", "levels_above_valence_band": {"(+2/+1)": {"VASP_eV": 0.07, "dft_eV": 0.08, "difference_as_percent_of_the_gap": 0.1}, "(+1/0)": {"VASP_eV": 0.42, "dft_eV": 0.42, "difference_as_percent_of_the_gap": 0.1}}, "formation_energy_from_the_elements_in_mid_gap": {"VASP_eV": 2.01, "dft_eV": 2.02, "difference_as_percent": 0.2}, "search_by_charge": {"+2": "It found no state more than 0.05 eV lower.", "+1": "It found no state more than 0.05 eV lower.", "0": "It found no state more than 0.05 eV lower."}}, "g0w0": {"method": "Our DFT code ran G₀W₀ from r²SCAN, without spin–orbit coupling, on the host's own cell, with a k-mesh of 3×3×3, and on the defect's closed shells, with the supercell's 48 sites and one k-point. A closed shell's quasiparticle gives the level with the atoms held, and our own code corrects that for the cell's size, taking its charge as a point. VASP's energy of the relaxation that follows is added where an electron leaves, and subtracted where one arrives. A level that takes several electrons at once is the mean of its steps. These levels weren't converged in the cell's size or checked against measurements, and a d or f level can depend strongly on the functional from which G₀W₀ starts.", "host's_gap_eV": 1.77, "levels": {"(+2/+1)": {"r²SCAN's_level_as_percent_of_HSE06's_gap": 4, "G₀W₀'s_level_above_its_valence_band_eV": 0.25, "as_percent_of_its_gap": 14, "steps": [{"from_charge": 2, "to_charge": 1, "G₀W₀'s_level_with_the_atoms_held_eV": 0.27, "r²SCAN's_relaxation_energy_eV": 0.08, "change_in_a_larger_supercell_eV": 0.07}]}}}}, "HSE06": {"method": {"name": "HSE06 supercell at one k-point, with the atoms relaxed from where r²SCAN left them after a search in PBEsol, and corrected for its size, with r²SCAN's changes of energy in a larger supercell of 96 atoms at four k-points", "program": "Our DFT code, after the semilocal runs in VASP 6.6.1, with our own scripts for the search, the relaxations and the size correction", "known_error": "As it's run here, against 33 measured levels of 4d and 5d metals on a site (21 in Si or Ge), this method was 0.12 eV off on average, or 10% of the gap (32% at worst), and mostly too high, where guessing mid-gap is 26% off. Any that it didn't find in the gap (6) count as at its edge. That passed our mark. The tests of the method as it's run here weren't blind: the calculation, and our rules for which values count, were refined after results on those cases had been seen, though nothing was fitted to them."}, "values": {"host_band_gap_eV": 1.67, "stable_charges": [1, 0], "transition_levels": [{"charges": "+1/0", "above_valence_band_eV": 0.38, "below_conduction_band_eV": 1.29}], "capture_of_a_carrier": {"check_of_the_relaxation_energy": {"method": "r²SCAN in VASP, on its own structures, corrected for each cell's size", "in_the_first_supercell_at_one_k_point_eV": 0.1, "in_96_atoms_with_four_k_points_eV": 0.1}, "charge_before": 1, "captures": "electron", "zero_phonon_line_eV": 1.29, "relaxation_energy_eV": 0.12, "mean_phonon_energy_meV": 27, "huang_rhys_factor": 4.4, "classical_barrier_to_nonradiative_capture_eV": 2.87, "emission_peak_if_radiative_eV": 1.17, "emission_width_at_300_K_eV": 0.19}}, "second_code": {"method": "For a random sample, VASP repeated this study in HSE06 with its own PAW files, from the same structures of r²SCAN's, which it relaxed. It shares the host's gap, the step from the supercell's k-point to the valence-band top, the permittivity and r²SCAN's changes in a larger supercell. It tried only the spins that r²SCAN had, and made no search for a lower state.", "levels_above_valence_band": {"(+1/0)": {"dft_eV": 0.38, "VASP_eV": 0.39, "difference_as_percent_of_the_gap": 0.5}}, "formation_energy_from_the_elements_in_mid_gap": {"dft_eV": 2.04, "VASP_eV": 2.01, "difference_as_percent": -1.3}}}, "DD-RSH-CAM": {"method": {"name": "DD-RSH-CAM supercell at one k-point, with the atoms relaxed from where r²SCAN left them after a search in PBEsol, and corrected for its size, with r²SCAN's changes of energy in a larger supercell of 96 atoms at four k-points", "program": "Our DFT code, after the semilocal runs in VASP 6.6.1, with our own scripts for the search, the relaxations and the size correction", "known_error": "As it's run here, against 31 measured levels of 4d and 5d metals on a site (21 in Si or Ge), this method was 0.17 eV off on average, or 13% of the gap (32% at worst), and mostly too high, where guessing mid-gap is 25% off. Any that it didn't find in the gap (6) count as at its edge. That passed our mark. It gave no value for 2 more. The tests of the method as it's run here weren't blind: the calculation, and our rules for which values count, were refined after results on those cases had been seen, though nothing was fitted to them."}, "values": {"host_band_gap_eV": 1.89, "stable_charges": [2, 1, 0], "transition_levels": [{"charges": "+2/+1", "above_valence_band_eV": 0.0, "below_conduction_band_eV": 1.89}, {"charges": "+1/0", "above_valence_band_eV": 0.39, "below_conduction_band_eV": 1.51}], "capture_of_a_carrier": {"check_of_the_relaxation_energy": {"method": "r²SCAN in VASP, on its own structures, corrected for each cell's size", "in_the_first_supercell_at_one_k_point_eV": 0.1, "in_96_atoms_with_four_k_points_eV": 0.1}, "charge_before": 1, "captures": "electron", "zero_phonon_line_eV": 1.51, "relaxation_energy_eV": 0.12, "mean_phonon_energy_meV": 27, "huang_rhys_factor": 4.4, "classical_barrier_to_nonradiative_capture_eV": 3.96, "emission_peak_if_radiative_eV": 1.38, "emission_width_at_300_K_eV": 0.19}}, "second_code": {"method": "For a random sample, VASP repeated this study in DD-RSH-CAM with its own PAW files, from the same structures of r²SCAN's, which it relaxed. It shares the host's gap, the step from the supercell's k-point to the valence-band top, the permittivity and r²SCAN's changes in a larger supercell. It tried only the spins that r²SCAN had, and made no search for a lower state."}}}, "agreement": "The functionals r²SCAN, HSE06 and DD-RSH-CAM agree that this defect can turn positive (a donor level), but not on its charges: in r²SCAN and DD-RSH-CAM it is stable at a charge of +2, +1 and 0; in HSE06 at +1 and 0. A level counts here however deep it is, and needn't dope the crystal. Of the levels that can be compared, (+1/0) differs most: r²SCAN, HSE06 and DD-RSH-CAM put it 25%, 23% and 21% of the way up their gaps, and differ by 4% of the gap. These results aren't independent: the hybrids start from r²SCAN's structures and spins, or from each other's, and try no other charge, and r²SCAN takes HSE06's band edges.", "formation_energy_from_the_elements_in_mid_gap": {"about": "The guest comes from its element at 0 K, and any atom that it replaces returns to its own, so no compound limits their chemical potentials. The Fermi level is in the middle of HSE06's gap, and each method has its own lowest charge there. The elements have r²SCAN's structures and magnetic orders in each method, but for weak moments and moves worth under 0.05 eV, and any change that r²SCAN found in a larger supercell is added in each. Unless it's noted otherwise, the r²SCAN and rev-vdW-DF2 values are VASP's, shifted by our DFT code's difference from it on single points in r²SCAN. The HSE06 value comes from the same code and supercells as its levels, with no dispersion forces. The rev-vdW-DF2 value comes from single points in VASP on r²SCAN's structures and spins, at each charge within 0.5 eV of the lowest in r²SCAN. HSE06's and rev-vdW-DF2's formation energies haven't been checked against measurements. HSE06's value rests on elemental Nb, and a hybrid is poorly suited to a metal with partly filled d bands.", "r²SCAN": {"program": "VASP, shifted towards our DFT code", "charge": 0, "energy_eV": 2.02}, "HSE06": {"program": "our DFT code", "charge": 0, "energy_eV": 2.04, "by_charge_with_fermi_level_at_valence_band_top_eV": {"+1": 1.65, "0": 2.04}}, "rev-vdW-DF2": {"program": "VASP, shifted towards our DFT code", "charge": 0, "energy_eV": 2.51}, "agreement": {"on_the_sign": "they agree", "spread_eV": 0.49, "spread_as_percent_of_the_mean_size": 22}}, "explaining_quantities": {"about": "These are for the first supercell, and the charges that came out stable, except those whose energy is only an estimate. Each functional relaxes from the last one's structure, and stops once it's predicted to gain under 8 meV more (16 in r²SCAN, after its first step), so distances may be a few hundredths of an Å off its own minimum, or still the last one's. One k-point can split bonds that should be equal, by as much as 6% for a soft centre in a narrow gap, and so a splitting of that size doesn't show a real distortion. A guest's move off its site may be false too. Orbitals are Kohn–Sham ones at the supercell's one k-point, which misses the band edges, and count from that functional's own valence-band top with no correction for the cell's charge, so they aren't transition levels. The nearest atoms needn't all be bonded.", "host_band_edges_on_r²SCAN's_structure_with_the_mean_potentials_aligned": {"r²SCAN": {"valence_band_top_eV": 0.0, "conduction_band_bottom_eV": 1.28}, "HSE06": {"valence_band_top_eV": -0.18, "conduction_band_bottom_eV": 1.49}}, "host_static_permittivity_in_r²SCAN_principal_values": [12.6, 12.6, 12.6], "r²SCAN": {"moments_and_shares": "within VASP's atomic spheres", "nearest_atoms_of_the_replaced_atom_Å": {"As": [2.45, 2.45, 2.45, 2.45]}, "by_charge": {"+2": {"nearest_atoms_Å": {"As": [2.5, 2.5, 2.51, 2.51]}, "guest_off_its_site_Å": 0.03, "largest_move_of_a_host_atom_Å": 0.08, "the_cell's_moment_μB": 0, "highest_filled_orbital": {"eV": -0.77, "percent_on_the_guest": 2}, "lowest_empty_orbital": {"eV": 0.36, "percent_on_the_guest": 68}}, "+1": {"nearest_atoms_Å": {"As": [2.53, 2.53, 2.53, 2.53]}, "guest_off_its_site_Å": 0.02, "largest_move_of_a_host_atom_Å": 0.09, "the_cell's_moment_μB": 1, "moment_on_the_guest_μB": 0.73, "highest_filled_orbital": {"eV": 0.0, "percent_on_the_guest": 65}, "lowest_empty_orbital": {"eV": 0.48, "percent_on_the_guest": 69}}, "0": {"nearest_atoms_Å": {"As": [2.55, 2.55, 2.56, 2.56]}, "guest_off_its_site_Å": 0.01, "largest_move_of_a_host_atom_Å": 0.11, "the_cell's_moment_μB": 2, "moment_on_the_guest_μB": 1.33, "highest_filled_orbital": {"eV": 0.3, "percent_on_the_guest": 69}, "lowest_empty_orbital": {"eV": 1.65, "percent_on_the_guest": 40}}}}, "HSE06": {"moments_and_shares": "Hirshfeld's and Voronoi's, in our DFT code", "nearest_atoms_of_the_replaced_atom_Å": {"As": [2.45, 2.45, 2.45, 2.45]}, "by_charge": {"+1": {"nearest_atoms_Å": {"As": [2.51, 2.51, 2.51, 2.51]}, "guest_off_its_site_Å": 0.02, "largest_move_of_a_host_atom_Å": 0.07, "the_cell's_moment_μB": 1, "moment_on_the_guest_μB": 0.83, "highest_filled_orbital": {"eV": -0.22, "percent_on_the_guest": 45}, "lowest_empty_orbital": {"eV": 0.98, "percent_on_the_guest": 55}}, "0": {"nearest_atoms_Å": {"As": [2.53, 2.53, 2.54, 2.53]}, "guest_off_its_site_Å": 0.01, "largest_move_of_a_host_atom_Å": 0.09, "the_cell's_moment_μB": 2, "moment_on_the_guest_μB": 1.55, "highest_filled_orbital": {"eV": 0.1, "percent_on_the_guest": 52}, "lowest_empty_orbital": {"eV": 2.01, "percent_on_the_guest": 27}}}}, "DD-RSH-CAM": {"moments_and_shares": "Hirshfeld's and Voronoi's, in our DFT code", "nearest_atoms_of_the_replaced_atom_Å": {"As": [2.45, 2.45, 2.45, 2.45]}, "by_charge": {"+2": {"nearest_atoms_Å": {"As": [2.47, 2.47, 2.47, 2.47]}, "guest_off_its_site_Å": 0.03, "largest_move_of_a_host_atom_Å": 0.08, "the_cell's_moment_μB": 0, "highest_filled_orbital": {"eV": -0.8, "percent_on_the_guest": 1}, "lowest_empty_orbital": {"eV": 0.89, "percent_on_the_guest": 51}}, "+1": {"nearest_atoms_Å": {"As": [2.5, 2.5, 2.5, 2.5]}, "guest_off_its_site_Å": 0.02, "largest_move_of_a_host_atom_Å": 0.08, "the_cell's_moment_μB": 1, "moment_on_the_guest_μB": 0.84, "highest_filled_orbital": {"eV": -0.27, "percent_on_the_guest": 42}, "lowest_empty_orbital": {"eV": 1.05, "percent_on_the_guest": 54}}, "0": {"nearest_atoms_Å": {"As": [2.53, 2.53, 2.53, 2.53]}, "guest_off_its_site_Å": 0.01, "largest_move_of_a_host_atom_Å": 0.09, "the_cell's_moment_μB": 2, "moment_on_the_guest_μB": 1.56, "highest_filled_orbital": {"eV": 0.02, "percent_on_the_guest": 50}, "lowest_empty_orbital": {"eV": 2.08, "percent_on_the_guest": 25}}}}}, "structure": {"host": {"relaxed_in": "r²SCAN", "relaxed_by": "our DFT code", "cell": {"a": 5.671}, "sites": [["Ga", "3c", 0, 0.5, 0.5], ["Al", "1a", 0, 0, 0], ["As", "4e", 0.2498, 0.2498, 0.2498]], "starting_structure": "an ordered model of a disordered alloy, made by putting other elements into a structure from the Materials Project or the Crystallography Open Database and relaxing it with the learned potential PET-OMat"}, "defect_in_r²SCAN": {"supercell_vectors_Å": [[-5.671, -5.671, 5.671], [-5.671, 5.671, 5.671], [-5.671, 0.0, -11.342]], "the_16_nearest_atoms_from_the_guest_by_charge_Å": {"+2": [["As", 1.43, -1.46, -1.44], ["As", -1.43, -1.47, 1.43], ["As", 1.46, 1.44, 1.45], ["As", -1.45, 1.43, -1.46], ["Ga", -2.87, 0.03, 2.86], ["Ga", -0.03, 2.86, 2.87], ["Ga", -2.88, 2.86, 0.03], ["Ga", 2.89, 2.86, -0.04], ["Ga", 0.04, 2.86, -2.89], ["Ga", 2.87, 0.03, -2.88], ["Ga", 2.88, -0.07, 2.87], ["Ga", 0.07, -2.89, 2.87], ["Ga", -2.86, -2.9, -0.06], ["Ga", 2.87, -2.89, 0.04], ["Ga", -2.88, -0.07, -2.88], ["Ga", -0.06, -2.89, -2.88]], "+1": [["As", -1.43, -1.52, 1.43], ["As", 1.47, 1.47, 1.45], ["As", 1.44, -1.51, -1.44], ["As", -1.45, 1.47, -1.46], ["Ga", -2.84, 0.01, 2.84], ["Ga", 2.85, 0.01, -2.86], ["Ga", 2.87, -0.04, 2.85], ["Ga", -0.01, 2.86, 2.86], ["Ga", -2.86, -0.05, -2.87], ["Ga", -2.87, 2.86, 0.01], ["Ga", 0.02, 2.86, -2.88], ["Ga", 0.04, -2.89, 2.86], ["Ga", 2.89, 2.87, -0.03], ["Ga", -2.86, -2.9, -0.04], ["Ga", -0.03, -2.89, -2.87], ["Ga", 2.87, -2.9, 0.02]], "0": [["As", 1.48, 1.47, 1.47], ["As", -1.47, 1.47, -1.48], ["As", 1.47, -1.48, -1.47], ["As", -1.47, -1.49, 1.47], ["Ga", -2.86, -0.01, 2.85], ["Ga", 0.01, 2.86, 2.85], ["Ga", -2.86, 2.86, -0.01], ["Ga", 2.86, 0.0, -2.86], ["Ga", 2.87, 0.0, 2.86], ["Ga", -2.86, 0.0, -2.87], ["Ga", 2.87, 2.86, -0.01], ["Ga", -2.86, -2.87, -0.01], ["Ga", 0.01, -2.87, 2.86], ["Ga", 0.0, 2.86, -2.87], ["Ga", 2.87, -2.87, -0.01], ["Ga", 0.0, -2.86, -2.87]]}}}, "notes": {"on all the methods": ["Charges from +2 to −4 were calculated, in a supercell of 48 atoms whose images lie 9.8 Å apart. There, at one mean-value k-point, away from Γ, VASP relaxed 51 defect structures with PBEsol, and then, with r²SCAN, the best at each charge that the defect held. A relaxation stops, often at its first step in the second functional, once it is predicted to gain under 4 meV more in the first or 8 meV in the second (16 after its first step), and that gain is counted. One that runs out of steps may have up to 50 meV left. The size correction (after Kumagai and Oba) uses a static permittivity of 12.6. Of the structures in PBEsol, 24 began from random distortions, at charges of +2, +1, 0 and −1. Where PBEsol left other forms near the best there, the lowest few were relaxed in r²SCAN too. That stage found no clearly lower state that is counted.", "Only the nearest neighbours are listed, so longer bonds may be left out.", "Every value leaves out spin–orbit coupling, which in r²SCAN narrows the host's gap by 0.10 eV (8%).", "The host was relaxed with its symmetry kept. On a coarser k-mesh that both codes took, VASP's gap with the supercell's PAW files differs from our DFT code's in HSE06 by −0.017 eV (−1.0%), and in DD-RSH-CAM by −0.084 eV (−4.5%). The conduction-band bottom is set by our DFT code's gap, so depths below it from VASP's cells would change by as much against VASP's own.", "DD-RSH-CAM's share of exact exchange comes from the electronic permittivity in r²SCAN, and wasn't made self-consistent. Fitted to the screening in the random-phase approximation on r²SCAN's bands, its inverse range is 1.20 Å⁻¹.", "The search can still miss a lower structure. In 91 settled defects of a random sample, twelve further random starting structures at each charge that they held lowered the least energy at some Fermi level by over 0.1 eV in 11, in r²SCAN's first supercell. The median of those falls was 0.4 eV (17% of the gap), and the largest 1.9 eV. Counting unstable charges too, 27 of 424 states fell by over 0.1 eV. This record's values include no such further random structures.", "To scale any error here, 0.1 eV is 6% of this crystal's gap in HSE06. The tests and other runs of ours that the methods' notes cite mostly used earlier builds of the programs."], "on r²SCAN": ["Aligned by the mean electrostatic potential, HSE06's valence-band top lies 0.18 eV below r²SCAN's, and its conduction-band bottom 0.21 eV above r²SCAN's, whose gap is 1.28 eV with the supercell's settings. Unless it is said below, a deep level stays put while those edges move, so its depth changes by that edge's shift.", "With r²SCAN, VASP also relaxed the states that are stable or nearly so in a larger supercell, of 96 atoms whose images lie 13.9 Å apart, and corrected them likewise. That changed their energies by −0.20 eV at +2, −0.14 eV at +1, −0.14 eV at 0 and −0.08 eV at −1. In that cell they and the perfect crystal were last relaxed with four k-points in place of one, which by itself changed their energies by up to 0.08 eV. The results include those changes, while the structures and the relaxation that follows a capture are the first cell's. Any other charge takes the change of the nearest one that was repeated. Counting from the valence-band top, the first cell alone gave (+2/+1) at 0.01 eV; (+1/0) at 0.43 eV. A still larger cell might move the formation energy by up to as much again, either way.", "No negative state was found to be stable in the gap (though the crossing (0/−1) lies only 0.23 eV inside the conduction band).", "At a charge of +2, it has 4 As at 2.50 Å, where Al had 4 As at 2.45 Å. At a charge of +1, with one unpaired electron and 79% of the atoms' spin on one Nb, it has 4 As at 2.53 Å, where Al had 4 As at 2.45 Å. At a charge of 0, with two unpaired electrons and 81% of the atoms' spin on one Nb, it has 4 As at 2.55 Å, where Al had 4 As at 2.45 Å.", "These energies put the crystal 3 meV per atom above its competing phases of other formulas, which is within the functional's error, so it is taken as level with them, which narrows the chemical potentials' range or fixes them.", "At a charge of +1 the defect can capture an electron from the conduction-band bottom, which frees 1.25 eV. The atoms then move, by 1.2 amu^½ Å in mass-weighted distance, and give 0.10 eV to phonons, so the emission peaks at 1.15 eV. Of that relaxation, 0.03 eV is the correction for the cell's size, mostly for the ions' polarisation beyond it. The motion and its forces are only those within the cell. They relax too little within the cell for the phonons' energy to be told from noise, but by a classical estimate the band is 0.17 eV wide at half its height at 300 K. As it came, that energy is 26 meV, for a Huang–Rhys factor of 3.7, which is only for information. The two states' parabolas cross 3.4 eV up, which is the classical barrier to capture without light. Any error in HSE06's gap passes into these energies. This isn't the light of a transition within Nb's own d or f shells, which wasn't calculated. With so little relaxation the barrier can't be told from noise either. In our tests of an earlier version of this method in GaN, emission peaks were 0.15 to 0.9 eV too low, or 4 to 26% of its gap.", "Where Nb has a partly filled d or f shell, its levels are less sure, since r²SCAN misplaces such a shell. That near the valence-band top, and at so high a charge, (+2/+1) may not lie in the gap at all, given the error of the correction for the cell's size.", "These numbers aren't settled, and are only for information. With the Fermi level at the valence-band top, the formation energy came out at 12.27 eV at a charge of −4.", "With the Fermi level at the valence-band top, the formation energy is 9.22 eV at a charge of −3. By these runs that charge is never stable, and in a larger cell the defect may not keep it.", "The level (+2/+1) lies inside r²SCAN's own valence band, and would leave the gap if it moved with that edge to HSE06's.", "The chemical potentials rest on energies at 0 K in r²SCAN, by our DFT code, of the elements, the host and any competing phases, each relaxed within its symmetry and searched for lower magnetic states in small cells. Those phases were picked from lists of known and predicted crystals by earlier calculations and learned potentials' estimates, so one may have been missed. Unmeasured cells that seem to be only the host with a little of the guest weren't counted.", "The formation energy depends only on the difference between the two chemical potentials, and other pairs may give the same."], "on HSE06": ["Our DFT code then relaxed the perfect cell and eight of the defect's structures in HSE06, on the same lattice. The perfect cell's atoms hardly moved. The valence-band top and the gap of 1.67 eV are HSE06's by our DFT code for the crystal's own cell, whose atoms were relaxed likewise, but on a k-mesh and with its symmetry kept. That hardly changed the gap.", "At each structure's end our DFT code searched for a lower electronic state, with the net spin free. The atoms were held in that search, so it can miss a state that is lower only once they have moved. At a charge of −2 the state that counts is that search's, with four unpaired electrons, and lies 0.07 eV below the state with two unpaired electrons from which the search began, which is part of its gain on relaxing.", "With r²SCAN, VASP also relaxed the states that are stable or nearly so in a larger supercell, of 96 atoms whose images lie 13.9 Å apart, and corrected them likewise. That changed their energies by −0.20 eV at +2, −0.14 eV at +1, −0.14 eV at 0 and −0.08 eV at −1. In that cell they and the perfect crystal were last relaxed with four k-points in place of one, which by itself changed their energies by up to 0.08 eV. HSE06 wasn't run in that cell, and its energies at those charges are given the same changes. Any other charge takes the change of the nearest one that was repeated.", "As the Fermi level rises through the gap, the defect's charge goes from +1 to 0. (+1/0) lies 0.38 eV above the valence-band top and 1.29 eV below the conduction-band bottom. No negative state was found to be stable in the gap (though the crossing (0/−1) lies only 0.24 eV inside the conduction band).", "Counting from the valence-band top, the study from r²SCAN's energies, in the same gap, has (+2/+1) at 0.07 eV; (+1/0) at 0.42 eV.", "At a charge of +1, with one unpaired electron and 81% of the atoms' spin on one Nb, it has 4 As at 2.51 Å, where Al had 4 As at 2.45 Å. At a charge of 0, with two unpaired electrons and 77% of the atoms' spin on one Nb, it has 4 As at 2.53 Å, where Al had 4 As at 2.45 Å.", "The defect's own relaxation in HSE06 gained 0.01 eV at +2, 0.01 eV at +1, 0.01 eV at 0, 0.01 eV at −1, 0.08 eV at −2, 0.01 eV at −3 and 0.01 eV at −4.", "At a charge of +1 the defect can capture an electron from the conduction-band bottom, which frees 1.29 eV. The atoms then move, by 1.4 amu^½ Å in mass-weighted distance, and give 0.12 eV to phonons, so the emission peaks at 1.17 eV. Of that relaxation, 0.03 eV is the correction for the cell's size, mostly for the ions' polarisation beyond it. The motion and its forces are only those within the cell. By the forces that set off that motion, the phonons' mean energy is 27 meV, and so the Huang–Rhys factor is 4.4. That makes the band 0.13 eV wide at half its height in the cold, and 0.19 eV at 300 K. The two states' parabolas cross 2.9 eV up, which is the classical barrier to capture without light. Any error in HSE06's gap passes into these energies. Stiff modes rule the phonons' mean energy, so the Huang–Rhys factor is a lower bound. This isn't the light of a transition within Nb's own d or f shells, which wasn't calculated. This hybrid's light, as it's calculated here, wasn't checked against measurement.", "Where Nb has a partly filled d or f shell, its levels are less sure, since its starting structures and spins come from semilocal functionals, and a hybrid too can misplace such a shell."], "on DD-RSH-CAM": ["Our DFT code then relaxed the perfect cell and eight of the defect's structures in DD-RSH-CAM, on the same lattice. The perfect cell's atoms moved by up to 0.01 Å, which gained 0.01 eV, and the defect's structures were given the same moves beforehand. The valence-band top and the gap of 1.89 eV are DD-RSH-CAM's by our DFT code for the crystal's own cell, whose atoms were relaxed likewise, but on a k-mesh and with its symmetry kept. That widened the gap by 0.01 eV. DD-RSH-CAM's share of exact exchange falls from 100% at short range to 9% at long range, which is the inverse of the crystal's electronic permittivity, and is half way between at 0.4 Å.", "At each structure's end our DFT code searched for a lower electronic state, with the net spin free. The atoms were held in that search, so it can miss a state that is lower only once they have moved. At a charge of −2 the state that counts is that search's, with four unpaired electrons, and lies 0.04 eV below the state with two unpaired electrons from which the search began, which is part of its gain on relaxing. At a charge of −4 the state that counts is that search's, with two unpaired electrons, and lies 0.25 eV below the state with no net spin from which the search began, which is part of its gain on relaxing.", "With r²SCAN, VASP also relaxed the states that are stable or nearly so in a larger supercell, of 96 atoms whose images lie 13.9 Å apart, and corrected them likewise. That changed their energies by −0.20 eV at +2, −0.14 eV at +1, −0.14 eV at 0 and −0.08 eV at −1. In that cell they and the perfect crystal were last relaxed with four k-points in place of one, which by itself changed their energies by up to 0.08 eV. DD-RSH-CAM wasn't run in that cell, and its energies at those charges are given the same changes. Any other charge takes the change of the nearest one that was repeated.", "As the Fermi level rises through the gap, the defect's charge goes from +2 to +1, then 0. (+2/+1) lies 0.00 eV above the valence-band top and 1.89 eV below the conduction-band bottom. (+1/0) lies 0.39 eV above the valence-band top and 1.51 eV below the conduction-band bottom. No negative state was found to be stable in the gap (though the crossing (0/−1) lies only 0.06 eV inside the conduction band).", "Counting from the valence-band top, the study from r²SCAN's energies, in HSE06's gap of 1.7 eV, has (+2/+1) at 0.07 eV; (+1/0) at 0.42 eV. That puts (+2/+1) 1.60 eV and (+1/0) 1.25 eV below HSE06's conduction-band bottom.", "At a charge of +2, it has 4 As at 2.47 Å, where Al had 4 As at 2.45 Å. At a charge of +1, with one unpaired electron and 82% of the atoms' spin on one Nb, it has 4 As at 2.50 Å, where Al had 4 As at 2.45 Å. At a charge of 0, with two unpaired electrons and 78% of the atoms' spin on one Nb, it has 4 As at 2.53 Å, where Al had 4 As at 2.45 Å.", "The defect's own relaxation in DD-RSH-CAM gained 0.01 eV at +2, 0.01 eV at +1, 0.00 eV at 0, 0.01 eV at −1, 0.06 eV at −2, 0.03 eV at −3 and 0.26 eV at −4.", "At a charge of +1 the defect can capture an electron from the conduction-band bottom, which frees 1.51 eV. The atoms then move, by 1.4 amu^½ Å in mass-weighted distance, and give 0.12 eV to phonons, so the emission peaks at 1.38 eV. Of that relaxation, 0.03 eV is the correction for the cell's size, mostly for the ions' polarisation beyond it. The motion and its forces are only those within the cell. By the forces that set off that motion, the phonons' mean energy is 27 meV, and so the Huang–Rhys factor is 4.4. That makes the band 0.14 eV wide at half its height in the cold, and 0.19 eV at 300 K. The two states' parabolas cross 4.0 eV up, which is the classical barrier to capture without light. Any error in DD-RSH-CAM's gap passes into these energies. Stiff modes rule the phonons' mean energy, so the Huang–Rhys factor is a lower bound. This isn't the light of a transition within Nb's own d or f shells, which wasn't calculated. This hybrid's light, as it's calculated here, wasn't checked against measurement.", "Where Nb has a partly filled d or f shell, its levels are less sure, since its starting structures and spins come from semilocal functionals, and a hybrid too can misplace such a shell. That near the valence-band top, and at so high a charge, (+2/+1) may not lie in the gap at all, given the error of the correction for the cell's size."]}, "run_times": ["HSE06 single point, with a search for lower states, in our DFT code, 2 runs (48 atoms): 113 to 206 s each on 8 vCPUs (AMD EPYC, Intel Xeon).", "HSE06 relaxation, with a search for lower states, in our DFT code, 9 runs (48 atoms): 70 to 2,487 s each on 8 vCPUs (AMD EPYC, Intel Xeon).", "HSE06 band edges of the host in our DFT code (8 atoms): 5 s on 16 vCPUs (AMD EPYC).", "HSE06 relaxation of the host's own cell in our DFT code (8 atoms): 14 s on 8 vCPUs (AMD EPYC).", "HSE06 band edges of the host in our DFT code (8 atoms): 12 s on 8 vCPUs (AMD EPYC).", "DD-RSH-CAM single point, with a search for lower states, in our DFT code, 2 runs (48 atoms): 141 to 184 s each on 8 vCPUs (AMD EPYC).", "DD-RSH-CAM relaxation, with a search for lower states, in our DFT code, 9 runs (48 atoms): 105 to 3,443 s each on 8 vCPUs (AMD EPYC, Intel Xeon).", "DD-RSH-CAM band edges of the host in our DFT code (8 atoms): 8 s on 16 vCPUs (AMD EPYC).", "DD-RSH-CAM relaxation of the host's own cell in our DFT code (8 atoms): 29 s on 8 vCPUs (Intel Xeon).", "DD-RSH-CAM band edges of the host in our DFT code (8 atoms): 76 s on 8 vCPUs (Intel Xeon).", "HSE06 single point of a reference in our DFT code, 2 runs (1 atoms): 11 to 20 s each on 8 vCPUs (AMD EPYC).", "r²SCAN single point, with a search for lower states, in our DFT code, 4 runs (48 atoms): 27 to 75 s each on 8 vCPUs (AMD EPYC, Intel Xeon).", "r²SCAN single point of a reference in our DFT code, 2 runs (1 atoms): 2 to 4 s each on 8 vCPUs (AMD EPYC).", "G₀W₀ of the host in our DFT code (8 atoms): 9 s on 16 vCPUs (AMD EPYC).", "G₀W₀ of a doped supercell in our DFT code (48 atoms): 151 s on 16 vCPUs (Intel Xeon)."]}